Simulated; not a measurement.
{"formula": "Ga2TeSe2", "space_group": "Cc", "property": "orbital make-up of the electronic states", "method": {"name": "r²SCAN+rVV10, with Löwdin's projections of the states", "program": "our DFT code", "known_error": "In our tests on 61 crystals, our DFT code and VASP agreed within 0.05 eV on a centre and 1 point on a share nine times in ten, but another choice of orbitals often changes a share by 10 to 60% of itself, and typically moves a centre by 0.1 eV, or by 0.3 for an early metal's d and 0.7 for a metal's p."}, "notes": ["Our DFT code projects the states on free atoms' orbitals, made orthogonal by Löwdin's method, and our own script averages over energy, so counts and shares are approximate.", "A shell's centre is the mean energy of the middle 80% of its filled states, over all its element's atoms, and its marks are the means around their 10% and 90% points. Its count includes its share of the bonds, so a formally empty shell has one too.", "Energies are from the valence-band top, and states are counted down to −17 eV. A shell may have gaps between its marks, so its centre is a mean and needn't be a level. Weight in a distant band can pull a mark far out, and the centre too.", "The shares of the highest filled and the lowest empty state are means over any states that are degenerate with them. Those within 0.3 eV can differ, since a flatter band nearby can outweigh that state.", "The rest of the states lies in shells that aren't named, such as most elements' outer s, or in no orbital, as between the atoms.", "These states are calculated without spin–orbit coupling, which would split Se 4p and Te 5p.", "The remaining notes are on the crystal's structure and ground state.", "Without spin–orbit coupling, a narrow gap in r²SCAN+rVV10 of a compound of Sb, Te, Hg or Tl can be too wide as well as too narrow."], "caution": "The crystal's structure or ground state is in some doubt; see the notes after the results.", "structure": {"cell": {"a": 11.94, "b": 6.953, "c": 7.404, "beta": 119.95}, "sites": [["Ga", "4a", 0, 0.0702, 0], ["Ga", "4a", 0.1651, 0.4156, 0.4863], ["Te", "4a", 0.22, 0.0908, 0.6638], ["Se", "4a", 0.0307, 0.415, 0.1045], ["Se", "4a", 0.3675, 0.4009, 0.1174]], "relaxed_in": "r²SCAN+rVV10", "starting_structure": "a calculated one from the Open Quantum Materials Database"}, "values": {"filled_shells": {"Ga 4s": {"electrons_per_atom": 1.1, "centre_eV": -7.75, "lower_mark_eV": -13.6, "upper_mark_eV": -4.6}, "Ga 4p": {"electrons_per_atom": 1.8, "centre_eV": null, "lower_mark_eV": null, "upper_mark_eV": -2.2}, "Te 5s": {"electrons_per_atom": 1.7, "centre_eV": -10.88, "lower_mark_eV": -11.7, "upper_mark_eV": -5.2}, "Te 5p": {"electrons_per_atom": 4.3, "centre_eV": -2.38, "lower_mark_eV": -5.5, "upper_mark_eV": -0.5}, "Se 4p": {"electrons_per_atom": 4.4, "centre_eV": -3.78, "lower_mark_eV": -7.0, "upper_mark_eV": -1.8}}, "shares_within_0.3_eV_of_the_valence_band_top_percent": {"Te 5p": 77, "Se 4p": 11, "Ga 4p": 5, "Ga 4s": 2, "the rest": 3}, "shares_within_0.3_eV_of_the_conduction_band_bottom_percent": {"Ga 4s": 41, "Se 4p": 21, "Te 5p": 14, "Ga 4p": 9, "Te 5s": 1, "the rest": 14}, "shares_of_the_highest_filled_state_percent": {"Te 5p": 78, "Se 4p": 14, "Ga 4p": 3, "Ga 4s": 2, "Te 5s": 1, "the rest": 2}, "shares_of_the_lowest_empty_state_percent": {"Ga 4s": 45, "Se 4p": 17, "Te 5p": 11, "Ga 4p": 9, "Te 5s": 1, "the rest": 16}}, "ground_state": {"method": "r²SCAN+rVV10", "program": "our DFT code", "energy_above_hull_meV_per_atom": 40, "magnetic_order": "none"}, "notes_on_the_results": {"notes": ["Part of Ga 4p lies far down, among the s bands, which pull its lower mark down to −13.9 eV, and can pull its centre too, which comes out at −5.97 eV, so neither is given as a value.", "The remaining notes are on the crystal's structure and ground state.", "The crystal lies 40 meV per atom above another structure of this formula, one from the Materials Project in space group I4_1md."]}, "run_times": {"this_property": ["Our DFT code, r²SCAN+rVV10 single point with density of states (10 atoms, 5×5×5 k-mesh, 900-point k-mesh for the density of states): 63 s on 16 vCPUs (AMD EPYC)."]}}